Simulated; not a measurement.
{"subject": "Segregation of Cu in place of Ni to the (111) twin boundary of NiSi (MnP type)", "series": ["Guests in place of Ni at the (111) twin boundary of NiSi (MnP type), in which the guest changes", "Cu in place of Ni at the grain boundaries of NiSi (MnP type), in which the boundary changes"], "method": "Plane-wave PAW r²SCAN, at a cutoff of 480 eV, with no spin–orbit coupling, zero-point energy or entropy. The periodic cell has 240 sites and one guest for every 1.14 nm² of the boundary, 10.1 Å from its images. Its size is fixed, and its second boundary, whose atoms are held, is 12.7 Å away. The learned potential PET-MAD proposed forms at the boundary from 43 starts. r²SCAN relaxed 6 of those forms, mostly the likeliest to be lowest. The perfect crystal, in a cell of 96 sites, was searched likewise. Throughout, the perfect crystal included, the guest replaces one Ni atom. It may prefer another sort of site, which isn't compared here. A guest beside a vacancy wasn't tried, and a large one may lie lower there. Relaxations ran to 0.015 eV/Å, looser than the program's default, on 4 k-points with a Gaussian smearing of 0.25 eV. Each energy is a single point on 21 k-points, at a smearing of 0.15 eV, with a search for lower electronic states, extrapolated to no smearing. In those the program solves a few k-points and interpolates to the rest, which isn't its default, and the search's trials take a coarser mesh. The other cells' meshes are about as dense. The other methods are such single points on r²SCAN's lowest structures, scaled to their own volume of NiSi: PBEsol (360 eV, lengths × 0.9978) and RPBE (360 eV, lengths × 1.0162). Neighbours are an element's atoms up to 1.25 times as far as its nearest. A Bader charge is left out where the program warned that the basins are ill-defined. A segregation energy is a form's energy less that of the guest's lowest form in the perfect crystal, so a negative one means that the boundary binds it. Whether the guest would dissolve or precipitate isn't tested.", "known_errors": "In our tests on 6 cases in conducting compounds, twice the area moved the lowest segregation energy by 0.03 eV on average (3% of the mean size, and at most 0.05 eV), and the change in the work of separation by 0.02 eV on average (2% of the mean size, and at most 0.03 eV). Harder searches on other potentials found a form over 0.05 eV lower, in the bulk or at the boundary, in 1 of 20 random cases, and on the faces in 1 of 20. The wider cells were of NiAl, RuAl and TiN, the searches were in those, ZrN and TaN, and neither had a silicide or an antisite.", "lab_check": "Too few measurements could be compared to pass or fail our segregation energies in conducting compounds. Against the only one, a loosely measured free energy in NiAl, r²SCAN bound the guest too strongly, by 438% of the measured size.", "clean_boundary": {"method": "r²SCAN", "crystal": "MnP type", "disorientation_deg": 83.43, "energy_J_m2": 0.748, "excess_volume_A": 0.21, "work_of_separation_J_m2": 3.09, "roomiest_hole_radius_A": 2.15, "roomiest_hole_radius_in_the_bulk_A": 1.93, "repeat_in_coincidence_cells": 1, "found_by": "A search of 1,863 trials on interatomic potentials, ranked by the learned PET-MAD, varied the grains' slide, the boundary's number of atoms and its repeat, at the crystal's composition. r²SCAN relaxed the lowest candidates, and this is the lowest of those that ended soundly, or the simplest that ties with it."}, "in_the_perfect_crystal": [{"form": "in place of Ni", "r²SCAN": {"site_without_the_guest": {"neighbours": "6 Si at a mean 2.34 Å and 4 Ni at a mean 2.67 Å", "Voronoi_volume_A3": 11.5}, "guest_to_neighbours_A": {"Si": [2.32, 2.38, 2.38, 2.44, 2.44, 2.44], "Ni": [2.62, 2.65, 2.66, 2.66]}, "guest_Voronoi_volume_A3": 12.0, "largest_move_of_the_host_A": 0.07, "guest_Bader_charge_e": -0.25}}], "at_the_boundary": [{"form": "in place of Ni, 1.6 Å from the plane", "such_places_per_nm2": 5.25, "r²SCAN": {"site_without_the_guest": {"neighbours": "5 Si at a mean 2.33 Å and 5 Ni at a mean 2.75 Å", "Voronoi_volume_A3": 12.7}, "guest_to_neighbours_A": {"Si": [2.37, 2.38, 2.43, 2.43, 2.47], "Ni": [2.58, 2.64, 2.64, 2.73, 3.07]}, "guest_Voronoi_volume_A3": 13.4, "largest_move_of_the_host_A": 0.09, "guest_Bader_charge_e": -0.09, "segregation_energy_eV": -0.54}}, {"form": "in place of Ni, on the plane (the roomiest site)", "such_places_per_nm2": 2.63, "r²SCAN": {"site_without_the_guest": {"neighbours": "6 Si at a mean 2.43 Å and 5 Ni at a mean 2.81 Å", "Voronoi_volume_A3": 12.9}, "guest_to_neighbours_A": {"Si": [2.4, 2.4, 2.41, 2.41, 2.67, 2.67], "Ni": [2.65, 2.7, 2.7, 2.95, 2.95]}, "guest_Voronoi_volume_A3": 13.5, "largest_move_of_the_host_A": 0.07, "segregation_energy_eV": -0.47}}, {"form": "in place of Ni, 1.3 Å from the plane", "such_places_per_nm2": 5.25, "r²SCAN": {"site_without_the_guest": {"neighbours": "5 Si at a mean 2.29 Å and 5 Ni at a mean 2.76 Å", "Voronoi_volume_A3": 11.9}, "guest_to_neighbours_A": {"Si": [2.3, 2.34, 2.39, 2.4, 2.4], "Ni": [2.54, 2.6, 2.69, 2.69]}, "guest_Voronoi_volume_A3": 12.5, "largest_move_of_the_host_A": 0.07, "segregation_energy_eV": -0.29}}, {"form": "in place of Ni, on the plane", "such_places_per_nm2": 2.63, "r²SCAN": {"site_without_the_guest": {"neighbours": "6 Si at a mean 2.31 Å and 5 Ni at a mean 2.93 Å", "Voronoi_volume_A3": 11.6}, "guest_to_neighbours_A": {"Si": [2.35, 2.35, 2.36, 2.36, 2.41, 2.41], "Ni": [2.65, 2.65, 2.67, 3.29, 3.29]}, "guest_Voronoi_volume_A3": 12.2, "largest_move_of_the_host_A": 0.07, "guest_Bader_charge_e": -0.38, "segregation_energy_eV": -0.13}}, {"form": "in place of Ni, 2.5 Å from the plane", "such_places_per_nm2": 5.25, "r²SCAN": {"site_without_the_guest": {"neighbours": "6 Si at a mean 2.33 Å and 4 Ni at a mean 2.73 Å", "Voronoi_volume_A3": 11.6}, "guest_to_neighbours_A": {"Si": [2.28, 2.38, 2.39, 2.41, 2.43, 2.44], "Ni": [2.59, 2.63, 2.69, 2.93]}, "guest_Voronoi_volume_A3": 12.2, "largest_move_of_the_host_A": 0.07, "segregation_energy_eV": -0.09}}, {"form": "in place of Ni, 2.8 Å from the plane (the tightest site)", "such_places_per_nm2": 5.25, "r²SCAN": {"site_without_the_guest": {"neighbours": "6 Si at a mean 2.33 Å and 4 Ni at a mean 2.67 Å", "Voronoi_volume_A3": 11.3}, "guest_to_neighbours_A": {"Si": [2.32, 2.33, 2.34, 2.41, 2.46, 2.47], "Ni": [2.58, 2.64, 2.68, 2.7]}, "guest_Voronoi_volume_A3": 11.9, "largest_move_of_the_host_A": 0.08, "segregation_energy_eV": -0.03}}], "lowest_form": {"segregation_energy_eV": {"r²SCAN": -0.54, "PBEsol": -0.52, "RPBE": -0.49}, "agreement": "The methods agree on the sign. In r²SCAN, PBEsol and RPBE the boundary binds the guest. They span 0.05 eV, or 9% of the largest."}, "cohesion": {"method": "The cell is parted at the weakest cut that was found for the clean boundary (others may be as weak) by 13 Å of vacuum, with a dipole correction, and relaxed. The change in the work of separation is the guest's energy on the faces less that in its lowest form at the boundary (Rice and Wang's measure), so a positive one strengthens it and a negative one embrittles it. This is ideal brittle parting, with no plasticity, and it matters only as far as the guest gathers there. r²SCAN relaxed 5 of the potential's forms on the faces.", "lab_check": "Too few measurements could be compared to pass or fail our changes to cohesion in conducting compounds. r²SCAN had the right sign for 0 of 2 guests that mechanical tests find to strengthen NiAl's boundaries, or for 2 of 2 with the guest left where the cut finds it. No other compound was checked.", "with_the_guest_in_its_lowest_form_on_or_just_under_either_face": {"form": "0.4 Å beyond the outermost plane of a face that ends in Ni, with one Ni site left empty 2.6 Å away", "r²SCAN": {"site_without_the_guest": {"neighbours": "3 Si at a mean 2.19 Å and 3 Ni at a mean 2.78 Å"}, "guest_off_that_site_A": 2.6, "guest_to_neighbours_A": {"Si": [2.24, 2.27, 2.35], "Ni": [2.44, 2.61, 2.9]}, "largest_move_of_the_host_A": 0.19, "guest_Bader_charge_e": -0.1, "change_in_work_function_eV": 0.04, "segregation_energy_eV": -1.18}, "change_in_work_of_separation_eV_per_guest": {"r²SCAN": -0.63, "PBEsol": -0.64, "RPBE": -0.58}, "at_this_coverage": {"r²SCAN": {"J_m2": -0.09, "percent_of_the_clean_work": -2.9}}, "agreement": "The methods agree on the sign. In r²SCAN, PBEsol and RPBE it lowers the work of separation of the boundary. They span 0.06 eV, or 9% of the largest."}, "with_the_guest_left_where_that_cut_finds_it": {"form": "in place of Ni, 0.4 Å beneath the outermost plane of a face that ends in Ni and Si, though open to the vacuum", "r²SCAN": {"site_without_the_guest": {"neighbours": "5 Si at a mean 2.31 Å and 3 Ni at a mean 2.61 Å"}, "guest_to_neighbours_A": {"Si": [2.33, 2.36, 2.42, 2.47, 2.5], "Ni": [2.56, 2.56, 2.72]}, "largest_move_of_the_host_A": 0.2, "guest_Bader_charge_e": -0.14, "change_in_work_function_eV": 0.02, "segregation_energy_eV": -0.65}, "change_in_work_of_separation_eV_per_guest": {"r²SCAN": -0.11, "PBEsol": -0.12, "RPBE": -0.12}, "at_this_coverage": {"r²SCAN": {"J_m2": -0.02, "percent_of_the_clean_work": -0.5}}, "agreement": "The methods agree on the sign. In r²SCAN, PBEsol and RPBE it lowers the work of this parting, which isn't the easiest. They span 0.01 eV, or 8% of the largest."}}, "structure": {"about": "The lowest form at the boundary, relaxed in r²SCAN, in Å, from the guest outwards. The boundary is normal to z.", "cell": [[10.385, 6.233, 0.0], [-7.94, 6.233, 0.0], [0.0, 0.0, 25.423]], "atoms": "Cu 0.00 0.00 0.00; Si 1.48 1.85 0.20; Si 1.75 -1.60 -0.15; Si -2.29 0.79 0.15; Si -0.72 -2.29 0.37; Si -0.43 -0.46 -2.39; Ni -0.78 2.46 0.19; Ni 2.18 0.02 1.48; Ni -2.13 -1.21 -1.00; Ni 0.96 1.33 -2.18; Ni -0.01 -0.01 3.07; Ni 1.80 -1.22 -2.50; Si -0.68 -2.20 2.63; Si -0.75 2.85 -2.02; Si 1.42 1.78 2.80; Si -2.23 0.76 2.82; Si -2.88 0.53 -2.40; Ni -0.79 2.48 2.79; Si 1.73 -1.55 3.14; Ni 1.04 -3.78 0.19; Si 3.88 0.76 0.15; Si 3.22 0.52 -2.40; Si 1.09 -3.39 -2.02; Ni -3.02 2.51 -1.27; Ni -1.18 -3.75 -1.29; Ni -1.17 1.29 -3.77; Ni -2.99 -2.52 1.49; Ni 3.11 2.50 -1.28; Ni -3.93 0.01 1.50; Ni 1.29 3.73 1.51; Ni 3.96 -1.23 -1.00; Ni 3.13 -2.52 1.51; Ni -0.32 -2.47 -3.52; Si -4.37 -1.56 -0.17; Si -2.57 -2.74 -2.76; Si -0.10 4.67 -0.16; Ni -2.16 -1.22 3.98; Si 1.70 3.48 -2.77; Ni 1.04 -3.75 2.79; Si 3.87 0.76 2.82; Si 1.09 1.59 -4.47; Si -4.69 1.78 0.19; Si -1.06 -0.71 -4.92; Ni -4.30 -1.22 -2.51; Si 3.52 -2.74 -2.77; Si -2.84 -4.46 0.19; Si 1.41 -1.70 -4.83; Si -0.43 -0.45 5.32; Si 3.59 4.01 0.36; Ni 0.97 1.33 5.17; Ni 2.79 0.06 -4.68; Si -0.41 -5.49 0.15; Ni 2.12 5.00 -1.01; Ni -2.16 3.78 -3.50; Ni -0.02 5.01 -2.51; Si -4.38 -1.56 3.15; Si -0.11 4.68 3.15; Ni 3.95 -1.22 3.98; Ni -3.31 0.06 -4.68; Ni -5.14 1.33 -2.19; Si -4.68 1.78 2.80; Ni -1.19 -3.73 4.24; Ni -3.02 2.50 4.25; Si -0.74 2.85 5.00; Ni 3.09 2.50 4.25; Ni 5.33 2.47 0.19; Si 5.43 -2.22 0.36; Ni 1.80 -1.21 5.49; Si -2.85 -4.45 2.79; Si 3.59 4.02 2.62; Ni 6.10 -0.02 -0.06; Ni -6.12 -0.02 -0.07; Si 1.08 -3.38 4.99; Si -2.89 0.53 5.38; Ni -2.45 -2.47 -5.05; Si 5.69 -0.46 -2.32; Si -0.40 -5.47 2.82; Ni 0.66 -4.95 -3.76; Ni 0.67 0.04 -6.24; Si -2.58 2.23 -5.27; Si 3.22 0.53 5.38; Si -1.05 -5.72 -2.41; Ni 4.94 1.29 -3.75; Si 5.38 2.85 -2.02; Si 5.42 -2.21 2.63; Ni 5.32 2.47 2.79; Ni 3.96 3.78 -3.50; Ni -0.32 2.54 -5.98; Ni 1.83 3.76 -5.05; Si -0.43 4.52 -4.83; Si -0.75 -4.01 -5.27; Ni 3.66 -2.47 -5.05; Si 3.53 2.23 -5.27; Ni 2.11 5.01 3.98; Ni 6.09 -0.01 3.04; Ni -6.12 -0.01 3.05; Si -2.58 -2.74 5.74; Si -5.02 1.59 -4.47; Si 1.70 3.49 5.74; Ni -0.32 -2.45 6.48; Si -6.53 -0.46 -2.33; Si -4.71 -1.71 -4.83; Ni -1.18 1.29 6.74; Si 5.05 -0.70 -4.91; Ni -4.30 -1.22 5.49; Ni 1.51 -3.70 -5.98; Si -3.19 -4.64 -4.47; Si 3.53 -2.74 5.74; Ni -5.14 1.33 5.17; Ni -0.03 5.02 5.50; Ni -1.47 -1.19 -7.22; Ni 7.08 1.33 -2.19; Si 2.92 0.33 -6.97; Si -3.19 0.33 -6.97; Si 1.09 1.60 7.45; Si 0.77 -1.96 -7.42; Si 5.68 -0.45 5.30; Ni -2.16 3.78 6.48; Si -0.75 0.97 -7.72; Si 5.36 2.85 4.99; Si -1.06 -5.70 5.38; Si -1.06 -0.70 7.89; Si 1.40 -1.70 7.81; Ni 2.79 0.06 7.66; Si 1.40 3.29 -7.34; Ni -5.44 0.04 -6.23; Ni -2.46 2.49 -7.55; Ni -3.32 0.06 7.67; Ni 0.66 -4.95 6.73; Si -2.88 -2.94 -7.34; Ni 8.29 0.01 1.49; Si -6.54 -0.45 5.30; Ni 4.93 1.29 6.73; Ni -0.63 -3.74 -7.56; Ni 3.95 3.78 6.48; Si 3.23 -2.94 -7.34; Si -1.06 4.28 -7.41; Ni 4.64 -1.19 -7.22; Ni 5.79 2.54 -5.98; Ni 1.53 1.32 -8.47; Si -7.16 -0.71 -4.91; Ni 3.65 2.49 -7.55; Ni -2.45 -2.47 8.03; Ni 7.08 1.33 5.16; Si -2.58 2.23 8.25; Si -0.43 4.53 7.81; Ni 1.82 3.77 8.03; Si -5.02 1.59 7.45; Ni 3.65 -2.47 8.03; Ni 2.50 -1.19 -8.74; Si -0.75 -4.00 8.24; Ni 6.77 0.04 -6.23; Ni 0.66 0.04 9.21; Si -1.36 -5.90 -6.98; Si 3.53 2.23 8.24; Si -4.71 -1.70 7.81; Ni -0.32 2.54 8.96; Si -3.19 -4.64 7.45; Si -5.34 -1.96 -7.41; Si 5.05 -0.70 7.89; Si 5.36 0.97 -7.72; Ni -3.61 -1.19 -8.74; Si -1.39 -0.85 -9.57; Ni -4.58 1.32 -8.47; Ni 1.51 -3.69 8.96; Ni 0.35 -2.39 -9.67; Ni -0.70 1.35 -9.92; Ni 8.90 0.06 -4.69; Ni 0.67 5.04 -8.74; Si 1.03 -0.19 -10.09; Ni -2.75 -4.91 -8.47; Si -6.85 0.97 -7.72; Ni -1.47 -1.19 10.20; Si 2.92 0.33 9.95; Si 0.74 3.06 -9.89; Si -3.19 0.33 9.95; Ni -1.48 3.84 -9.67; Ni -7.57 -1.19 -7.22; Si -2.92 2.04 -9.92; Si 0.76 -1.95 10.39; Si 3.19 2.04 -9.92; Si -7.17 -0.70 7.89; Ni -5.45 0.05 9.21; Si 2.57 -3.17 -9.89; Si 4.72 -0.85 -9.57; Si -0.75 0.97 10.70; Si -1.09 -4.19 -9.92; Si 1.40 3.30 10.31; Ni 5.79 2.54 8.96; Si -3.54 -3.17 -9.89; Ni -2.46 2.49 10.53; Si -2.88 -2.94 10.31; Ni -0.63 -3.74 10.53; Si 3.23 -2.94 10.31; Ni 4.64 -1.19 10.20; Si -1.07 4.28 10.39; Si -5.08 -0.19 -10.09; Ni 5.40 1.35 -9.92; Ni 3.65 2.49 10.53; Ni 6.77 0.04 9.21; Ni -5.76 -2.39 -9.67; Ni -2.78 0.11 -11.22; Ni 1.53 1.32 11.44; Ni -1.85 -2.42 -11.22; Si -1.36 -5.90 9.95; Ni 3.33 0.11 -11.22; Ni 8.90 0.06 7.66; Si -5.34 -1.95 10.39; Si 5.36 0.97 10.70; Ni 2.50 -1.19 11.71; Ni 2.43 3.81 -11.22; Ni -6.81 1.35 -9.92; Si -7.49 -0.85 -9.57; Ni 4.26 -2.42 -11.22; Ni -3.61 -1.19 11.71; Si 7.13 -0.19 -10.09; Ni -4.58 1.33 11.44; Si 1.03 -0.19 -12.36; Ni -0.70 1.35 -12.52; Si -1.39 -0.85 12.55; Si -6.86 0.97 10.70; Ni -2.75 -4.91 11.44; Ni -7.58 -1.19 10.20; Ni 0.67 5.05 11.71; Ni 0.35 -2.39 12.65; Si 0.74 3.06 -12.56; Si -2.92 2.04 -12.52; Si 3.19 2.04 -12.52; Si 2.57 -3.17 -12.56; Si -1.09 -4.19 -12.52; Ni -1.48 3.84 12.65; Si -5.08 -0.19 -12.36; Si -3.54 -3.17 -12.56; Si 4.72 -0.85 12.55; Ni 5.40 1.35 -12.52; Ni -5.76 -2.39 12.65; Si 7.13 -0.19 -12.36; Ni -8.89 0.11 -11.22; Ni -6.81 1.35 -12.52; Si -7.49 -0.85 12.55"}, "run_times": ["relaxations with the learned potential PET-MAD, which propose the guest's sites, 3 runs (96 to 240 atoms): 139 to 317 s each on 16 vCPUs (AMD EPYC, Intel Xeon).", "r²SCAN relaxation, 2 runs (96 atoms): 89 to 98 s each on 8 vCPUs (AMD EPYC).", "r²SCAN single point, with a search for lower electronic states, in the DFT code, 2 runs (96 atoms): 336 to 404 s each on 8 vCPUs (AMD EPYC).", "PBEsol stresses of the perfect crystal, for its lattice, in the DFT code (8 atoms): 54 s on 16 vCPUs (AMD EPYC).", "PBEsol single point, with a search for lower electronic states, in the DFT code, 2 runs (96 atoms): 165 to 228 s each on 8 vCPUs (AMD EPYC).", "RPBE stresses of the perfect crystal, for its lattice, in the DFT code (8 atoms): 49 s on 16 vCPUs (AMD EPYC).", "RPBE single point, with a search for lower electronic states, in the DFT code, 2 runs (96 atoms): 156 to 254 s each on 8 vCPUs (AMD EPYC).", "r²SCAN relaxation, 2 runs (240 atoms): 13 to 20 s each on one H200.", "r²SCAN relaxation, 11 runs (240 atoms): 180 to 1,207 s each on 16 vCPUs (AMD EPYC, AMD EPYC 9755, Intel Xeon).", "r²SCAN single point, with a search for lower electronic states, in the DFT code, 3 runs (240 atoms): 59 to 108 s each on one H100.", "r²SCAN single point, with a search for lower electronic states, in the DFT code, 6 runs (240 atoms): 766 to 2,444 s each on 32 vCPUs (AMD EPYC, AMD EPYC 9755, Intel Xeon).", "PBEsol single point, with a search for lower electronic states, in the DFT code (240 atoms): 804 s on 16 vCPUs (Intel Xeon).", "PBEsol single point, with a search for lower electronic states, in the DFT code, 2 runs (240 atoms): 35 to 40 s each on one H200.", "RPBE single point, with a search for lower electronic states, in the DFT code (240 atoms): 824 s on 16 vCPUs (Intel Xeon).", "RPBE single point, with a search for lower electronic states, in the DFT code, 2 runs (240 atoms): 29 to 43 s each on one H200.", "r²SCAN relaxation, 2 runs (240 atoms): 17 to 26 s each on one H100.", "r²SCAN single point, with a search for lower electronic states, in the DFT code (240 atoms): 107 s on one H200.", "PBEsol single point, with a search for lower electronic states, in the DFT code, 2 runs (240 atoms): 44 to 48 s each on one H100.", "RPBE single point, with a search for lower electronic states, in the DFT code, 2 runs (240 atoms): 46 to 49 s each on one H100."]}